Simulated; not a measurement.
{"formula": "CsRb3Os2O8", "space_group": "P-3m1", "property": "magnetic ordering temperature, exchange couplings and magnons", "method": {"name": "r²SCAN fit to collinear orders' energies, with a classical Monte Carlo", "program": "The DFT code and UppASD 6.0.2", "known_error": "On insulators in our tests, it came within a quarter of the measured ordering temperature for 8 of 17, and was mostly too high."}, "notes": ["These values belong to the calculated collinear order, which may well not be the real one, and another order would have others.", "The couplings are from the energies of collinear orders, with the relaxed crystal held. 13 runs were made, in cells of up to 28 atoms. The k-meshes have 18 to 36 points.", "The model leaves out anisotropy, which can hold a collinear order against a small gain.", "The Curie–Weiss temperature is much rougher than an ordering temperature, and can have the wrong sign where couplings compete.", "A coupling's neighbours are the number of such pairs that an atom of its first site has, on average.", "With the same couplings, quantum spins S would have mean-field and Curie–Weiss temperatures (S + 1)/S times as large as these classical ones.", "The values leave out spin–orbit coupling.", "The remaining notes are on the crystal's structure and ground state.", "With spin–orbit coupling a gap in r²SCAN is usually too narrow, so it needn't be nearer the real one than the gap without.", "The magnetic orders were compared without spin–orbit coupling, which is strong on Os, and can change which is lowest.", "r²SCAN can choose the wrong magnetic order, or give one to a crystal that really has none."], "caution": "Some of these results are doubtful; see the notes after them.", "values": {"neel_temperature_K": null, "mean_field_temperature_K": null, "curie_weiss_temperature_K": -17, "model_keeps_the_order": false, "magnon_bandwidth_meV": null, "mean_spins_with_what_they_induce_μB": {"Os": 2.0}, "chief_couplings": [{"pair": "Os–Os", "distance_Å": 4.93, "neighbours": 3, "spins": "33% opposed", "J_meV": 0.03}, {"pair": "Os–Os", "distance_Å": 6.33, "neighbours": 6, "spins": "67% opposed", "J_meV": -0.66}, {"pair": "Os–Os", "distance_Å": 6.69, "neighbours": 3, "spins": "33% opposed", "J_meV": -0.05}, {"pair": "Os–Os", "distance_Å": 8.02, "neighbours": 3, "spins": "opposed", "J_meV": -0.02}, {"pair": "Os–Os", "distance_Å": 8.92, "neighbours": 2, "spins": "parallel", "J_meV": -0.01}, {"pair": "Os–Os", "distance_Å": 9.21, "neighbours": 3, "spins": "opposed", "J_meV": -0.09}]}, "structure": {"cell": {"a": 6.327, "c": 8.915}, "sites": [["Cs", "1a", 0, 0, 0], ["Rb", "1b", 0, 0, 0.5], ["Rb", "2d", "1/3", "2/3", 0.1919], ["Os", "2d", "1/3", "2/3", 0.6856], ["O", "2d", "1/3", "2/3", 0.487], ["O", "6i", 0.1819, 0.8181, 0.7637]], "relaxed_in": "r²SCAN", "starting_structure": "a calculated one from the Alexandria database"}, "ground_state": {"method": "r²SCAN", "program": "dft", "energy_above_hull_meV_per_atom": 89, "magnetic_order": "antiferromagnetic"}, "notes_on_the_results": {"notes": ["They are fitted to E = −Σ J e·e over pairs of unit vectors, so a positive J favours parallel spins. There are 6 couplings, out to 9.2 Å, which take in those of longer bonds. The fit misses the energies by 0.00 meV per spin, where those energies span 3.0 meV per spin.", "All of one atom's couplings add up to: Os +1.63 meV. In such a sum each counts as positive where it favours this order. In the model, parallel spins lie 3.0 meV per spin above this order, with the structure held.", "Cooled in UppASD, the model ends in a spiral or canted state, 0.19 meV per spin below this order. That gain is 18.7% of the cooled state's energy. In that state the Os–Os pairs at 6.33 Å that are parallel in this order have a mean cosine of −0.50, and the Os–Os pairs at 6.33 Å that are opposed in this order have a mean cosine of −0.50.", "In a classical Monte Carlo (UppASD) the cooled state orders at 2.6 K, against 7.7 K in mean field. Since that state isn't the collinear order that was calculated, neither of its temperatures is given as a value. In one direction the order has next to no stiffness, so the Monte Carlo's figure depends much on the shape of the sample that was simulated, and isn't given as a value.", "The remaining notes are on the crystal's structure and ground state.", "Without a U, the gap in r²SCAN of a compound with moments on an open d shell can be several times too narrow."]}, "run_times": {"this_property": ["r²SCAN single point, 11 runs (28 atoms, spin-polarised): from 5 s to 13 s (both of those: 36 k-points) on 16 vCPUs, summing to 79 s.", "r²SCAN single point, 2 runs (14 atoms, 36 k-points, spin-polarised): 6 to 8 s each on 4 vCPUs (AMD EPYC).", "UppASD, classical Heisenberg Monte Carlo temperature scan with the model's ground state (4 spins and 40 couplings per cell, supercells of some thousands of spins): 32 s on 16 vCPUs (AMD EPYC).", "Together these used 31 vCPU-minutes."]}}